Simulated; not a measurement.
{"formula": "V3Cr3B4", "space_group": "Amm2", "property": "optical response and colour of a metal", "method": {"name": "r²SCAN", "program": "dft", "known_error": "In our tests on 21 metals, its reflectance near 633 nm missed the measured one by 4 percentage points in the median, but by 19 to 28 in copper, TiN and AuAl₂, and in an earlier test by 38 in VN."}, "notes": ["The spectrum is that of independent particles, without local fields or spin–orbit coupling. The free electrons' damping isn't calculated, but taken as 0.1 eV. The transitions between bands are smeared by 0.1 eV, and their lifetimes, which would smooth peaks and dips, are left out.", "A reflectance is a flat surface's at normal incidence, and the colour is that of its mirror reflection in daylight. They and ε are means over polarisations. The film is free-standing and has that mean ε, and the sunlight is AM1.5G. The sphere is far smaller than the wavelength, and a value for a range is a mean over photon energy.", "The lowest plasmon is taken as the first energy at which ε₁ rises through zero with an ε₂ under 2, or under 5 if that zero is sharp.", "The remaining notes are on the crystal's structure and ground state.", "r²SCAN puts the magnetic metals Cr, Fe and Co too low in energy beside many of their compounds, so one that has been made can seem unstable, most of all where that element is among its competing phases."], "values": {"unscreened_plasma_energy_of_free_electrons_eV": 3.51, "least_unscreened_plasma_energy_over_polarisations_eV": 3.44, "polarisation_of_plasmon_and_onset": "none, as they are those of the mean ε", "lowest_plasmon_eV": null, "interband_onset_eV": null, "reflectance_percent": {"450 nm": 53, "550 nm": 54, "633 nm": 56, "650 nm": 56}, "permittivity_at_633_nm": {"ε1": 3.9, "ε2": 27}, "interband_ε2": {"0.5 eV": 71, "0.75 eV": 49, "1 eV": 40, "1.25 eV": 35, "1.5 eV": 32, "2 eV": 26, "3 eV": 21, "5 eV": 14}, "colour_CIELAB": {"L*": 79, "a*": 2, "b*": 1, "C*": 2}, "sunlight_absorbed_by_an_opaque_piece_percent": 41, "daylight_through_a_10_nm_film_percent": 18, "width_of_hyperbolic_range_eV": 0.0, "absorption_of_a_small_sphere_in_water_um2_per_um3": {"400 to 700 nm": 11, "700 to 1350 nm": 4.0}, "mean_interband_ε2_from_800_to_2500_nm": 43}, "structure": {"cell": {"a": 2.917, "b": 7.94, "c": 7.996}, "sites": [["V", "2a", 0, 0, 0], ["V", "4e", 0.5, 0.2486, 0.4271], ["Cr", "2a", 0, 0, 0.3572], ["Cr", "4d", 0, 0.1764, 0.6772], ["B", "2b", 0.5, 0, 0.5654], ["B", "2b", 0.5, 0, 0.7886], ["B", "4e", 0.5, 0.1137, 0.1788]], "relaxed_in": "r²SCAN", "starting_structure": "a calculated one from the Alexandria database"}, "ground_state": {"method": "r²SCAN", "program": "dft", "energy_above_hull_meV_per_atom": 90, "magnetic_order": "none"}, "notes_on_the_results": {"notes": ["The free electrons' plasma energy is 3.51 eV (3.4 along a, 3.6 along b and 3.5 along c). The mean ε₁ first rises through zero at 0.85 eV, but with an ε₂ of 45 that is too damped to count as a plasmon. The mean ε has no plasmon up to 24 eV.", "The mean ε₂ of the transitions between bands is already over 1 at 0.3 eV, the lowest energy that is looked at, so no onset is given.", "At 633 nm, depending on the polarisation, it reflects 55% along a, 58% along b and 56% along c, a contrast of 3 points.", "The absorption of a small sphere of it in water has no strong, clear peak between 0.5 and 5 eV, but rises to 40 μm² per μm³ by 5 eV. The sphere's plasmon needs ε₁ near −3.5 and a small ε₂.", "From 3.92 eV to 4.74 eV, ε₁ is negative for one polarisation and positive for another, and that is the widest of several such stretches. But to count as hyperbolic it has to be larger in size than ε₂ in both, and no such range is 0.05 eV wide. Within that stretch it comes nearest at 4.63 eV, where ε is 2.0 + 17i along a, −1.7 + 15i along b and −0.63 + 14i along c."]}, "run_times": {"this_property": ["r²SCAN single point with independent-particle optics (10 atoms, 640 k-points, 160-point k-mesh for the optics, 112 bands, k·p interpolation between the k-points): 79 s on 4 vCPUs (AMD EPYC)."]}}